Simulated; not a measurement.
{"material": "amorphous As₄₈Sb₁₄Se₃₈", "nominal_atomic_percent": {"As": 48.0, "Sb": 14.0, "Se": 38.0}, "how_its_cells_were_made": "A learned potential (a NEP) cooled 6 melts of about 100 atoms (starting temperature 1200 K) at 0.7 K/ps, under 0.3 GPa, and another, PET-MAD, annealed them. VASP, in r²SCAN+rVV10 without spin, then relaxed each glass's atoms and volume at 0 K. The melts were cooled under a load, which was chosen to bring six trial glasses near their measured densities. So fast a quench leaves more disorder than a real glass has, and the composition may really crystallise or unmix.", "cells": 6, "density": {"method": "The volume that VASP's r²SCAN+rVV10 gave after the learned potential's quench.", "known_error": "It was about 4% under the measured density in 32 chalcogenide glasses and films.", "g_per_cm3": 4.83}, "thermal_conductivity": {"method": "Calculated by the harmonic theory of Allen and Feldman, in r²SCAN+rVV10 without spin, by our plane-wave PAW DFT code. That relaxed each cell's atoms again at its volume, to 0.003 eV/Å, and found its force constants by perturbation theory, at 300 eV and Γ. They were interpolated to 4×4×4 wavevectors, with the long-ranged forces of the Born charges. A mode's diffusivity sums its couplings to the others by the heat flux, and we gave that sum's delta function a Gaussian's standard deviation of 0.38 to 0.41 meV, which is four spacings of the lower half of the modes. The modes have Bose–Einstein statistics, and the structure is frozen at every temperature. Anharmonicity, the long free paths of sound waves, any electrons' heat and a film's interfaces are left out.", "known_error": "It usually reads low, and it failed its check on changes. For about 35 chalcogenide glasses and films at room temperature, it gave a median of about 0.75 of the measured value, and 0.6 to 1.15 for eight in ten. Most bulk selenides read about 0.7, as did Ge₂Sb₂Te₅, the best-measured film, while one laboratory's films and two Te-rich glasses mostly read high. It followed the changes among bulk Ge–Ga–Se glasses, but among like tellurides it did worse than assuming none. Other temperatures are unchecked, and many such glasses soften or crystallise below 600 K.", "numerical_tests": "In tests on about ten chalcogenide cells, another k-point moved the value at 300 K by up to 4%, and the recommended 500 eV by about 1% at most. Leaving out the Born charges' forces lowered it by 2 to 6%. VASP's force constants, with our own sum, gave 7% more in one cell. Twice the atoms moved GeSe₂'s by −1 ± 3%.", "cautions": ["Some of these results are doubtful; see the notes after them."], "at_300_k_w_per_m_k": 0.145, "its_standard_error_over_the_cells": 0.002, "by_cell_at_300_k_w_per_m_k": {"1": 0.15, "2": 0.148, "3": 0.149, "4": 0.142, "5": 0.136, "6": 0.148}, "thermal_diffusivity_at_300_k_mm2_per_s": 0.105, "by_temperature_w_per_m_k": {"100 K": 0.132, "150 K": 0.14, "200 K": 0.143, "250 K": 0.144, "300 K": 0.145, "400 K": 0.146, "500 K": 0.147, "600 K": 0.147}, "notes_on_the_results": {"cautions": ["In cell 3, some interpolated modes away from Γ are imaginary, and are left out.", "Cell 6: It had an imaginary mode of 7.9 cm⁻¹ at Γ, and was pushed along that and relaxed again."]}}, "minimum_thermal_conductivity": {"method": "Cahill and Pohl's formula, for comparison, with the speeds of sound from Voigt's averages of VASP's r²SCAN+rVV10 elastic constants. For those a learned potential proposed how the ions follow a strain.", "known_error": "It reads high. For about 35 chalcogenides, the value at 300 K was a median 1.3 times the measured one, and 1.1 to 2.1 for eight in ten. Such cells' Young's moduli average about 14% under the measured ones, so the speeds are probably a little low.", "longitudinal_and_transverse_speeds_km_per_s": [2.29, 1.23], "at_300_k_w_per_m_k": 0.28, "at_high_temperature_w_per_m_k": 0.28}, "thermodynamics": {"method": "Our harmonic sums over the same r²SCAN+rVV10 modes of our DFT code, at constant volume.", "known_error": "They weren't checked against measurements. They leave out anharmonicity, expansion, the glass transition and the configurational entropy.", "heat_capacity_j_per_g_k": {"100 K": 0.213, "150 K": 0.253, "200 K": 0.271, "250 K": 0.281, "300 K": 0.287, "400 K": 0.293, "500 K": 0.295, "600 K": 0.297}, "vibrational_entropy_at_300_k_j_per_k_and_mole_of_atoms": 41.7, "zero_point_energy_mev_per_atom": 25.6}, "vibrations": {"method": "Our sums over the same harmonic r²SCAN+rVV10 modes and Allen–Feldman diffusivities of our DFT code, with the cells pooled. A participation ratio is 1 where all atoms share a mode's energy equally.", "known_error": "They weren't checked against measurements. In four cells of various glasses, VASP's wavenumbers agreed within about 5 cm⁻¹ (root mean square). So small a cell describes the lowest band poorly, and overstates a localised mode's participation ratio.", "columns": ["per cent of the modes", "their mean diffusivity in mm²/s", "per cent of the conductivity at 300 K", "their mean participation ratio at Γ", "per cent of the infrared intensity at Γ, by the Born charges of every cell"], "by_wavenumber_per_cm": {"0 to 20": [2.5, 0.467, 11.5, 0.41, 0.5], "20 to 40": [8.7, 0.288, 25.1, 0.47, 2.0], "40 to 60": [10.9, 0.199, 21.5, 0.47, 3.4], "60 to 80": [10.6, 0.144, 15.1, 0.45, 5.1], "80 to 100": [9.6, 0.105, 10.0, 0.39, 5.9], "100 to 120": [7.9, 0.071, 5.5, 0.34, 6.6], "120 to 140": [5.1, 0.037, 1.8, 0.21, 4.1], "140 to 160": [2.5, 0.018, 0.4, 0.11, 4.8], "160 to 180": [3.1, 0.023, 0.7, 0.07, 14.6], "180 to 200": [6.0, 0.03, 1.7, 0.13, 18.2], "200 to 220": [10.0, 0.029, 2.7, 0.19, 13.2], "220 to 240": [10.8, 0.023, 2.2, 0.18, 10.8], "240 to 260": [8.9, 0.021, 1.6, 0.15, 7.6], "260 to 280": [3.0, 0.011, 0.3, 0.08, 2.7], "280 to 300": [0.3, 0.0, 0.0, 0.02, 0.6], "300 to 320": [0.1, 0.0, 0.0, 0.03, 0.1]}}, "dielectric_response": {"method": "Perturbation theory in r²SCAN+rVV10 by our DFT code, on one shifted k-point, with the ions' part from the harmonic modes at Γ. One soft mode can dominate that part in a cell, so these are medians over every cell.", "known_error": "These weren't checked against measurements, and defect levels in a quenched cell's gap can inflate them. In 99 chalcogenide cells the electronic constant was a median 6% above that of a method in VASP, and the static one 9%. In cells 1, 4, 5 and 6, the program warned that the k-points may be too few for this response.", "electronic_dielectric_constant": 11.0, "static_dielectric_constant": 19.0, "mean_born_charges_e": {"As": 0.5, "Sb": 2.7, "Se": -1.64}}, "run_times": ["r²SCAN+rVV10 relaxation, perturbation theory with a field and Allen–Feldman sums in our DFT code, 6 runs (100 atoms): 934 to 2,124 s each on 16 vCPUs (AMD EPYC)."]}